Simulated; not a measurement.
{"formula": "AgCuF4", "space_group": "P2_1/c", "property": "band gap and magnetic moments under pressure", "method": {"name": "r²SCAN, from cells of slightly less and more volume with the shape and atoms relaxed, at 0 K", "program": "dft", "known_error": "In our tests of r²SCAN on nine mostly stiff crystals without moments, the gap's dE/d ln V was on average 1.0 eV from the measured one and its dE/dP 7 meV per GPa, though a soft crystal's error per GPa can be many times that, and those tests say nothing of a magnet's slopes."}, "notes": ["The remaining notes are on the crystal's structure and ground state.", "r²SCAN can choose the wrong magnetic order, or give one to a crystal that really has none."], "caution": "Some of these results are doubtful; see the notes after them.", "structure": {"cell": {"a": 5.592, "b": 5.127, "c": 5.709, "beta": 107.51}, "sites": [["Ag", "2a", 0, 0, 0], ["Cu", "2d", 0.5, 0, 0.5], ["F", "4e", 0.1898, 0.1708, 0.4346], ["F", "4e", 0.3532, 0.6864, 0.7015]], "relaxed_in": "r²SCAN", "starting_structure": "a calculated one, made by putting other elements into a structure from the Materials Project or the Crystallography Open Database and relaxing it with the learned potential PET-OMat"}, "values": {"gap_slope_with_pressure_meV_per_GPa": null, "gap_slope_with_log_volume_eV": null, "least_direct_gap_slope_with_log_volume_eV": null, "log_moment_slope_with_log_volume": -0.02, "hydrostatic_bulk_modulus_GPa": 39.1}, "ground_state": {"method": "r²SCAN", "program": "dft", "energy_above_hull_meV_per_atom": 12, "band_gap_eV": 0.24, "magnetic_order": "antiferromagnetic", "kind_of_order_is_decided_in_this_method": false}, "notes_on_the_results": {"notes": ["With 1% less and more volume (steps of 0.01 in ln V), and the shape and atoms relaxed, in the same magnetic order, the pressure changes by +0.40 and −0.38 GPa, which is a bulk modulus of 39.1 GPa. Each 1% of volume changes a by 0.40%, b by −0.08% and c by 1.00%, and the angles too.", "The r²SCAN gap changes by −34 meV when squeezed and by +41 meV when stretched. Those make no single slope. The squeezed side alone gives a dE/d ln V of 3.38 eV and the stretched side 4.10, and neither counts as a result.", "The least direct gap changes by −43 meV when squeezed and by +50 meV when stretched. Those make no single slope. The squeezed side alone gives a dE/d ln V of 4.28 eV and the stretched side 4.98, and neither counts as a result.", "The integral of the spin density's size, which is 0.29 μB per atom, changes by +0.03% when squeezed and by −0.02% when stretched, so d ln m/d ln V is −0.02.", "The remaining notes are on the crystal's structure and ground state.", "The magnetic order is undecided, since a last start reached a state below the one that is given, and no other orders were tried there.", "Relaxed from the opposed order's symmetrised structure and larger moments, the crystal reaches a state with parallel spins that lies 33 meV per Ag or Cu atom below the state that is given.", "Without a U, the gap in r²SCAN of a compound with moments on an open d shell can be several times too narrow."]}, "run_times": {"this_property": ["r²SCAN relaxation in a fixed cell, 9 runs (24 atoms, 120 k-points, spin-polarised): from 42 s (1 step) to 95 s (5 steps) on 16 vCPUs (AMD EPYC), summing to 10 min.", "r²SCAN single point with band energies, 3 runs (24 atoms, 120 k-points, bands at 153 k-points, spin-polarised): 94 s to 1.8 min each on 16 vCPUs (AMD EPYC), summing to 5.0 min.", "Together these used 4.1 vCPU-hours."]}}